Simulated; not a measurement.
{"property": "hyperfine couplings of a paramagnetic defect, as ESR and ENDOR would see them", "host": "4H-SiC", "formula": "SiC", "defect": "P on a site of Si next to Sc on a site of Si", "symbol": "P_Si–Sc_Si", "charge": 1, "spin_S": "1/2", "lies_on": "the quasi-cubic site of Si and the quasi-cubic site of Si", "method": "Every coupling is calculated by DFT, and not measured, in the plane-wave PAW program VASP 6.6.1 (a patched build), with the tensors as in Szász, Hornos, Marsman and Gali (Phys. Rev. B 88, 075202). Each is under its method's name: the screened hybrid HSE06; DD-PBE0, an unscreened hybrid with a share of 1/ε∞ = 0.151 of exact exchange (with ε∞ from r²SCAN in our DFT code); the meta-GGA r²SCAN; or the GGA PBEsol. With less exact exchange a trapped carrier tends to spread further. The cell has 160 sites, on r²SCAN's lattice from our DFT code, with the Γ point alone, a cutoff of 400 eV and the PAW files C, P_GW, Sc_sv and Si_GW. The starting structure and the spin came from an earlier search over sites, shapes and spins, in r²SCAN and HSE06 in our DFT code. HSE06 relaxed it at that spin, aiming at forces under 0.05 eV/Å. Each method was then made self-consistent at that one structure and spin, from HSE06's orbitals. To show the one k-point's error, which is probably smaller in the hybrids, PBEsol was also run on a 2×2×2 Monkhorst–Pack mesh. The contact term includes VASP's perturbative term for the core's polarisation at C and Sc, which VASP finds with a GGA's potential in every method. It leaves out the frozen core's polarisation at P and Si. The calculation is scalar-relativistic, with no spin–orbit coupling, and so has no g shift and no orbital term. It has no vibrations either. Nuclear spins, moments and abundances are from EasySpin's table, after Stone (IAEA INDC(NDS)-0658 and 0650).", "lab_check": "For nuclei other than transition-metal guests' own, the method passed its check against 73 measured couplings of 45 centres: HSE06's median error in a coupling's size was 7%, with 65 within 30%. DD-PBE0's was 7%, r²SCAN's 10% and PBEsol's 19%. HSE06's median error in 16 measured quadrupole couplings' sizes was 8%, and 58 of 71 centres had the point group of their source's model. Signs weren't checked, and many of the measured values were read from abstracts or from others' tables. Another 8 measured centres have no finished calculation.", "known_error": "In tests in HSE06 on a few centres, the largest coupling of the atom with the most spin changed by up to 7% in a cell twice as large (5 centres, in SiC, AlN, Si₃N₄ and HfO₂), by up to 3% with a higher cutoff and finer grids (9 centres), and by under 1% when relaxed further (10). In the first two of those tests, weaker couplings changed by up to 11% and 6%. All of those were at the Γ point. For five more centres in smaller cells of InGaZnO₄, In₂O₃ and ZnO, three of them at a mean-value point, the higher cutoff and finer grids changed none by over 4%. In narrower gaps the spin reaches further, and the errors are larger: for Se⁺ in Si, in PBEsol, 512 sites on a mesh changed the nearest Si's coupling by about 20%, and a weaker one by over a factor of two. Each PAW file was tested on a few small radicals or free ions, against all-electron X2C in PySCF in the same functional, with the coupling's operator by our own code. Each isotope below has VASP's error in a for the worst test with s-like spin, and for the worst with pure p or d spin, whose a comes from polarisation alone, where there was such a test. Those errors are percentages of the all-electron HSE06 value, and a positive one lies on the side away from zero. With p or d spin, much of r²SCAN's and PBEsol's difference from HSE06 in a is this error in the core's treatment, so b and the atoms' spins compare the functionals more fairly. The field gradients weren't tested in that way. Quadrupole couplings of B, Zn, Ga, Ge and In may be somewhat off. Searching 61 defects again, with three times the random moves, found a lower state at 7 of their 183 stable charges (4%).", "definitions": "Couplings are for H = S·A·I, with the state's whole spin S, and include the sign of the isotope's magnetic moment. The isotropic part a is the contact term. The axial part b is half of the dipolar principal value of largest size, so an axial tensor has a + 2b along its axis and a − b across it. At g = 2, 28.0 MHz splits a line by 1 mT. Vzz is the electric field gradient's principal value of largest size, and η is |Vxx − Vyy|/|Vzz|. In the methods other than HSE06, b and Vzz are from the principal values whose axes lie nearest to HSE06's. An atom's spin is the net spin, in electrons, of all the space that is nearer to it than to any other atom, so a vacancy's is shared among its neighbours. The parts by angular momentum are those within its PAW sphere, which misses much of a diffuse orbital and can take in some of a neighbour's. Places are in Å from the defect's middle. They and the axes are in the Cartesian frame of the primitive cell below. A small v is a vacancy.", "structure_in_HSE06": {"in_words": "One Sc lies on a 4-fold site of Si, with 5 C at 2.09 to 2.93 Å. One P lies on a 4-fold site of Si, with 4 C at 1.75 to 1.83 Å. Those two atoms are 3.20 Å apart.", "atoms_as_element_x_y_z_spin": ["Sc -0.79 -1.39 -0.07 0.10", "P 0.79 1.39 0.07 0.00", "C 0.94 -0.23 -0.59 0.01", "C 2.26 2.27 -0.52 0.00", "C 0.76 1.37 1.89 0.00", "C -0.72 2.22 -0.53 0.00", "C -2.50 -0.31 -0.61 0.05", "C -0.79 -1.31 2.08 0.00", "C -0.79 -3.45 -0.66 0.53"]}, "spin_on_all_atoms_by_element": {"HSE06": {"C": 0.87, "P": 0.0, "Sc": 0.1, "Si": 0.02}, "DD-PBE0": {"C": 0.86, "P": 0.0, "Sc": 0.1, "Si": 0.04}, "r²SCAN": {"C": 0.88, "P": 0.0, "Sc": 0.11, "Si": 0.02}, "PBEsol": {"C": 0.84, "P": 0.0, "Sc": 0.1, "Si": 0.06}, "PBEsol on the mesh": {"C": 0.84, "P": 0.0, "Sc": 0.1, "Si": 0.07}}, "isotopes": {"⁴⁵Sc": {"I": "7/2", "γ/2π_MHz/T": 10.359, "Q_barn": -0.22, "natural_abundance_percent": 100.0, "tests_on_radicals": {"with pure d spin": {"all_electron_a_in_HSE06_MHz": -230, "VASP's_error_percent": {"HSE06": 3, "r²SCAN": -24, "PBEsol": 4}}, "with s-like spin": {"all_electron_a_in_HSE06_MHz": 1569, "VASP's_error_percent": {"HSE06": -4, "r²SCAN": 1, "PBEsol": -4}}, "VASP's_error_in_b_in_HSE06_percent": 13}}, "³¹P": {"I": "1/2", "γ/2π_MHz/T": 17.251, "natural_abundance_percent": 100.0, "tests_on_radicals": {"with s-like spin": {"all_electron_a_in_HSE06_MHz": 1159, "VASP's_error_percent": {"HSE06": 2, "r²SCAN": -4, "PBEsol": 3}}, "with pure p spin": {"all_electron_a_in_HSE06_MHz": 131, "VASP's_error_percent": {"HSE06": 14, "r²SCAN": -21, "PBEsol": 31}}, "VASP's_error_in_b_in_HSE06_percent": -1}}, "¹³C": {"I": "1/2", "γ/2π_MHz/T": 10.708, "natural_abundance_percent": 1.07, "tests_on_radicals": {"with s-like spin": {"all_electron_a_in_HSE06_MHz": 288, "VASP's_error_percent": {"HSE06": 1, "r²SCAN": 9, "PBEsol": 5}}, "with pure p spin": {"all_electron_a_in_HSE06_MHz": 83.2, "VASP's_error_percent": {"HSE06": 5, "r²SCAN": 40, "PBEsol": 19}}, "VASP's_error_in_b_in_HSE06_percent": 3}}, "²⁹Si": {"I": "1/2", "γ/2π_MHz/T": -8.465, "natural_abundance_percent": 4.6832, "tests_on_radicals": {"with s-like spin": {"all_electron_a_in_HSE06_MHz": -416, "VASP's_error_percent": {"HSE06": 1, "r²SCAN": -5, "PBEsol": 2}}, "with pure p spin": {"all_electron_a_in_HSE06_MHz": -145, "VASP's_error_percent": {"HSE06": 3, "r²SCAN": -15, "PBEsol": 8}}, "VASP's_error_in_b_in_HSE06_percent": -1}}}, "about_the_shells": "No symmetry was imposed on the runs. The approximate point group has those of the crystal's operations that keep the nearby atoms within 0.07 Å (0.2 Å in a flexible network, if its bonds match), and the main spins and their couplings within 15%, in HSE06 or on a mesh if one was run. Spins and tensors are averaged over it, since the supercell and its k-point often have less symmetry than the defect. Where they split like nuclei by more than that, the group found is too low. A shell is the nuclei of one element that lie about as far from the defect's middle and whose principal values match within about 5% of the largest, by symmetry or by chance. Its values are their mean, and its place, neighbours and axis are those of one of them. Only the defect's own atoms, those with the most spin and the most strongly coupled are given, and none that lies nearly as close to the defect's image in the next cell. The values are for one frozen structure, whose spin can be gathered on fewer atoms than ESR finds. A real centre that hops or tunnels between like distortions shows their average, and one on another of the host's sites may differ.", "approximate_point_group": "C1", "shells": [{"nucleus": "⁴⁵Sc", "count": 1, "role": "the defect's own", "caution": "Some of these results are doubtful; see the notes after them.", "place_Å": "-0.79 -1.39 -0.07", "from_the_nearest_atom_with_the_most_spin_Å": 2.15, "neighbours": "5 C at 2.09 to 2.93 Å", "spin_on_each_atom": {"HSE06": 0.103, "DD-PBE0": 0.103, "r²SCAN": 0.106, "PBEsol": 0.097, "PBEsol on the mesh": 0.096}, "spin_in_its_sphere_in_HSE06": {"s": 0.003, "p": 0.031, "d": 0.104}, "isotropic_a_MHz": {"r²SCAN": 38.2, "PBEsol": -9.71}, "core's_part_of_a_in_HSE06_MHz": -16.3, "axial_b_MHz": {"HSE06": 32.0, "DD-PBE0": 30.2, "r²SCAN": 30.1, "PBEsol": 23.7, "PBEsol on the mesh": 23.9}, "principal_values_in_HSE06_MHz": [92.5, -7.69, 0.79], "axis_of_b_in_HSE06": "-0.11 0.97 0.19", "quadrupole_coupling_eQVzz/h_MHz": {"HSE06": -12.3, "DD-PBE0": -11.2, "r²SCAN": -10.4, "PBEsol": -7.02, "PBEsol on the mesh": -7.15}, "η_in_HSE06": 0.52, "notes_on_the_results": {"caution": ["Between the one k-point and the mesh, PBEsol differs by over a third in this shell's largest hyperfine coupling, so every method is rough there."]}}, {"nucleus": "³¹P", "count": 1, "role": "the defect's own", "place_Å": "0.79 1.39 0.07", "from_the_nearest_atom_with_the_most_spin_Å": 5.14, "neighbours": "4 C at 1.75 to 1.83 Å", "spin_on_each_atom": {"HSE06": 0.0, "DD-PBE0": 0.0, "r²SCAN": 0.0, "PBEsol": 0.0, "PBEsol on the mesh": 0.0}, "isotropic_a_MHz": {"PBEsol": 2.62, "PBEsol on the mesh": 0.2}, "axial_b_MHz": {"HSE06": 0.31, "DD-PBE0": 0.31, "r²SCAN": 0.36, "PBEsol": 0.25, "PBEsol on the mesh": 0.22}, "principal_values_in_HSE06_MHz": [1.99, 1.09, 1.03], "axis_of_b_in_HSE06": "0.61 0.79 0.04"}, {"nucleus": "¹³C", "count": 1, "role": "the one with the most spin in HSE06", "place_Å": "-0.79 -3.45 -0.66", "neighbours": "3 Si at 1.86 to 1.88 Å and 1 Sc at 2.15 Å", "spin_on_each_atom": {"HSE06": 0.532, "DD-PBE0": 0.472, "r²SCAN": 0.479, "PBEsol": 0.331, "PBEsol on the mesh": 0.362}, "spin_in_its_sphere_in_HSE06": {"s": 0.017, "p": 0.288}, "isotropic_a_MHz": {"HSE06": 55.7, "DD-PBE0": 46.3, "r²SCAN": 82.0, "PBEsol": 31.2, "PBEsol on the mesh": 33.4}, "core's_part_of_a_in_HSE06_MHz": -58.8, "axial_b_MHz": {"HSE06": 50.9, "DD-PBE0": 45.6, "r²SCAN": 47.5, "PBEsol": 31.5, "PBEsol on the mesh": 34.3}, "principal_values_in_HSE06_MHz": [158, 4.82, 4.71], "axis_of_b_in_HSE06": "-0.01 0.95 0.31"}, {"nucleus": "²⁹Si", "count": 1, "place_Å": "0.81 -4.02 0.10", "from_the_nearest_atom_with_the_most_spin_Å": 1.86, "neighbours": "4 C at 1.86 to 1.88 Å", "spin_on_each_atom": {"HSE06": -0.001, "DD-PBE0": 0.001, "r²SCAN": -0.002, "PBEsol": 0.005, "PBEsol on the mesh": 0.006}, "spin_in_its_sphere_in_HSE06": {"s": -0.003, "p": -0.005, "d": 0.008}, "isotropic_a_MHz": {"HSE06": 28.8, "DD-PBE0": 24.2, "r²SCAN": 23.8, "PBEsol": 14.2, "PBEsol on the mesh": 15.4}, "axial_b_MHz": {"HSE06": -1.0, "DD-PBE0": -1.18, "r²SCAN": -1.16, "PBEsol": -1.28, "PBEsol on the mesh": -1.31}, "principal_values_in_HSE06_MHz": [30.6, 29.1, 26.8], "axis_of_b_in_HSE06": "-0.48 0.88 -0.05"}, {"nucleus": "¹³C", "count": 1, "place_Å": "0.76 -5.78 -0.55", "from_the_nearest_atom_with_the_most_spin_Å": 2.8, "neighbours": "4 Si at 1.88 to 1.90 Å", "spin_on_each_atom": {"HSE06": 0.075, "DD-PBE0": 0.075, "r²SCAN": 0.074, "PBEsol": 0.07, "PBEsol on the mesh": 0.072}, "spin_in_its_sphere_in_HSE06": {"s": 0.003, "p": 0.046}, "isotropic_a_MHz": {"HSE06": 11.3, "r²SCAN": 14.5, "PBEsol": 5.33, "PBEsol on the mesh": 7.48}, "core's_part_of_a_in_HSE06_MHz": -9.48, "axial_b_MHz": {"HSE06": 8.59, "DD-PBE0": 8.66, "r²SCAN": 8.59, "PBEsol": 7.71, "PBEsol on the mesh": 7.8}, "principal_values_in_HSE06_MHz": [28.5, 2.76, 2.62], "axis_of_b_in_HSE06": "-0.36 0.93 0.04"}, {"nucleus": "²⁹Si", "count": 1, "place_Å": "-2.39 -4.04 0.10", "from_the_nearest_atom_with_the_most_spin_Å": 1.87, "neighbours": "4 C at 1.87 to 1.88 Å", "spin_on_each_atom": {"HSE06": 0.001, "DD-PBE0": 0.002, "r²SCAN": -0.001, "PBEsol": 0.006, "PBEsol on the mesh": 0.006}, "spin_in_its_sphere_in_HSE06": {"s": -0.003, "p": -0.006, "d": 0.008}, "isotropic_a_MHz": {"HSE06": 26.6, "DD-PBE0": 22.7, "r²SCAN": 23.1, "PBEsol": 14.2, "PBEsol on the mesh": 14.6}, "axial_b_MHz": {"HSE06": -0.65, "DD-PBE0": -0.78, "r²SCAN": -0.81, "PBEsol": -0.95, "PBEsol on the mesh": -0.95}, "principal_values_in_HSE06_MHz": [27.9, 26.6, 25.3]}, {"nucleus": "²⁹Si", "count": 1, "place_Å": "-0.79 -3.15 -2.51", "from_the_nearest_atom_with_the_most_spin_Å": 1.88, "neighbours": "4 C at 1.86 to 1.90 Å", "spin_on_each_atom": {"HSE06": 0.004, "DD-PBE0": 0.006, "r²SCAN": 0.002, "PBEsol": 0.009, "PBEsol on the mesh": 0.009}, "spin_in_its_sphere_in_HSE06": {"s": -0.003, "p": -0.007, "d": 0.01}, "isotropic_a_MHz": {"HSE06": 26.9, "DD-PBE0": 23.3, "r²SCAN": 24.7, "PBEsol": 14.5, "PBEsol on the mesh": 15.2}, "axial_b_MHz": {"HSE06": -0.49, "DD-PBE0": -0.5, "r²SCAN": -0.42, "PBEsol": -0.41, "PBEsol on the mesh": -0.43}, "principal_values_in_HSE06_MHz": [27.8, 26.9, 25.9]}, {"nucleus": "¹³C", "count": 1, "place_Å": "-2.34 -5.79 -0.55", "from_the_nearest_atom_with_the_most_spin_Å": 2.81, "neighbours": "4 Si at 1.87 to 1.90 Å", "spin_on_each_atom": {"HSE06": 0.063, "DD-PBE0": 0.064, "r²SCAN": 0.064, "PBEsol": 0.06, "PBEsol on the mesh": 0.059}, "spin_in_its_sphere_in_HSE06": {"s": 0.003, "p": 0.038}, "isotropic_a_MHz": {"HSE06": 12.2, "DD-PBE0": 9.86, "r²SCAN": 14.9, "PBEsol": 6.45, "PBEsol on the mesh": 7.8}, "core's_part_of_a_in_HSE06_MHz": -7.73, "axial_b_MHz": {"HSE06": 7.16, "DD-PBE0": 7.17, "r²SCAN": 7.36, "PBEsol": 6.57, "PBEsol on the mesh": 6.3}, "principal_values_in_HSE06_MHz": [26.5, 5.15, 4.97], "axis_of_b_in_HSE06": "0.34 0.94 0.05"}], "agreement_between_methods": {"about": "Each is against HSE06. The overlap is 1 − Σ|s − s′|/Σ(|s| + |s′|) over all atoms, and is 1 where their spins are the same. The counts and the mean are over the shells above that have a principal value of 5 MHz or more in HSE06, and the mean is of the changes' sizes, in the principal value whose axis lies nearest to that of HSE06's largest.", "DD-PBE0": {"overlap_of_the_atoms'_spins": 0.94, "shells_with_the_same_sign_of_a": "7 of 7", "same_strongest_shell": true, "mean_change_in_the_largest_principal_value_percent": 14}, "r²SCAN": {"overlap_of_the_atoms'_spins": 0.94, "shells_with_the_same_sign_of_a": "7 of 7", "same_strongest_shell": true, "mean_change_in_the_largest_principal_value_percent": 11}, "PBEsol": {"overlap_of_the_atoms'_spins": 0.79, "shells_with_the_same_sign_of_a": "6 of 7", "same_strongest_shell": true, "mean_change_in_the_largest_principal_value_percent": 42}}, "host_crystal": {"space_group": "P6_3mc", "primitive_cell_Å": ["3.0779 0.0000 0.0000", "-1.5390 2.6655 0.0000", "0.0000 0.0000 10.0772"], "supercell_matrix": [[0, 4, 0], [2, -1, -1], [-5, -2, 0]], "nearest_image_Å": 12.3}, "run_times": ["a rough start in PBEsol or PBEsol+U, an HSE06 relaxation, and the couplings in HSE06 and then in the three other methods, and in PBEsol on a mesh, in VASP (160 atoms): 2,301 s on 16 vCPUs (Intel Xeon)."]}